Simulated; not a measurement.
{"formula": "MgPd2Ga", "space_group": "Cmcm", "property": "plasma frequency and Fermi velocity", "method": {"name": "r²SCAN", "program": "The DFT code and BoltzTraP2 26.3.1", "known_error": "In our tests on 28 metals, its plasma frequencies missed the measured ones by 13% in the median and were mostly too high, most of all in the magnets Fe and FeSn, at 1.7 and 2.6 times the measured."}, "notes": ["BoltzTraP2 interpolated the bands from 5291 irreducible k-points. The sums over the Fermi surface are at 300 K, without spin–orbit coupling. The plasma frequency is Drude's, unscreened. All electrons are taken to have one mean free path λ, which isn't calculated. Correlations that make electrons heavier are left out."], "values": {"plasma_frequency_eV": 7.09, "rms_fermi_velocity_1e5_m_per_s": 9.02, "resistivity_times_mean_free_path_1e-16_ohm_m2": 9.06, "lowest_plasma_frequency_eV": 6.88, "highest_plasma_frequency_eV": 7.39, "resistivity_times_mean_free_path_along_best_axis_1e-16_ohm_m2": 8.3, "resistivity_times_mean_free_path_along_worst_axis_1e-16_ohm_m2": 9.66}, "structure": {"cell": {"a": 6.185, "b": 8.798, "c": 4.399}, "sites": [["Mg", "4c", 0, 0.1252, 0.25], ["Pd", "8g", 0.2373, 0.3807, 0.25], ["Ga", "4c", 0, 0.638, 0.25]], "relaxed_in": "r²SCAN", "starting_structure": "a calculated one from the Alexandria database"}, "ground_state": {"method": "r²SCAN", "program": "dft", "energy_above_hull_meV_per_atom": 6, "magnetic_order": "none"}, "notes_on_the_results": {"notes": ["The plasma frequency is 7.39 eV along c, 6.99 along b and 6.88 along a, with a root mean square of 7.09. On their own k-mesh, these sums have 0.35 states per eV and atom at the Fermi level.", "The resistivity times λ is 8.30 × 10⁻¹⁶ Ω m² along c, 9.32 along a and 9.66 along b, with a harmonic mean of 9.06.", "The remaining notes are on the crystal's structure and ground state.", "The crystal lies 6 meV per atom above another structure of this formula, one from the Materials Project in space group Fm-3m."]}, "run_times": {"this_property": ["r²SCAN single point with band energies (8 atoms, 420 k-points, bands at 115 k-points): 30 s on 4 vCPUs (Intel Xeon).", "r²SCAN single point with band energies, 12 runs (8 atoms, 420 k-points): from 13 s (bands at 283 k-points) to 31 s (bands at 1,323 k-points) on 16 vCPUs (Intel Xeon), summing to 4.6 min.", "BoltzTraP2, band interpolation and Boltzmann transport, 4 runs (8 atoms, 5 bands): from 12 s (283 irreducible k-points) to 29 s (1,936 irreducible k-points) on 4 vCPUs (AMD EPYC), summing to 66 s.", "BoltzTraP2, band interpolation and Boltzmann transport (8 atoms, 5 bands, 5,291 irreducible k-points): 1.7 min on 32 vCPUs (AMD EPYC).", "Together these used 2.2 vCPU-hours."]}}